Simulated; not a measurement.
{"property": "adsorption energy", "adsorbate": "GeH4", "adsorbate_name": "germane", "adsorbate_formula": "H4Ge", "surface": "a free monolayer of WSe₂", "series": ["Adsorption of the hydrides of Ge, As, Se and Br on a free monolayer of WSe₂, changing the element", "Adsorption of the compounds MH4 on a free monolayer of WSe₂, changing the central atom M", "Adsorption of GeH4 on layered materials, changing the material"], "definition": "The energy of the slab with one adsorbate, less those of the relaxed clean slab and the free adsorbate, so that a negative one means binding. It has no zero-point, thermal or spin–orbit term.", "method": "Plane-wave PAW DFT, with a dipole correction and Gaussian smearing of 0.01 eV, extrapolated to none. r²SCAN+rVV10 relaxed the slabs at a cutoff of 570 eV with a shifted 2×2 mesh. rev-vdW-DF2, RPBE-D3, HSE06-D3 and ωB97M-V are self-consistent single points on those structures, at 510 eV (570 for ωB97M-V). D3 is the dftd3 library's, with zero damping for RPBE and Becke–Johnson damping for HSE06. The free adsorbate is in a box, at Γ. The DFT code's cutoffs are the middle of a smooth edge, and its single points have its search for lower electronic states. The slab's runs have no spin, and that with the adsorbate was tested for a magnetic state.", "slab": "The sheet has the bulk crystal's lattice, and one atom is held so that it can't drift. Its cell has 32 Se and 16 W, and one adsorbate on one side, which is 0.66 per nm².", "search": "The learned potential PET-MAD with D3 proposed poses from 80 starts and 48 further moves. DFT took a few steps in 10 trials, and went on to relax 4. The search was for the whole molecule, and didn't look for its reactions, whose products may lie much lower. Starts were put in contact, so a barrier may lie between the gas and a structure here.", "known_errors": "Against 9 measured energies of hydrocarbons, N₂ and CO on graphite or graphene, r²SCAN+rVV10 passed our check. It missed them by 0.01 eV on average (3% of their mean), and changes between like cases by 0.02 eV (7%). The other methods' errors in the energies were 6% in rev-vdW-DF2 and 6% in RPBE-D3. None of those adsorbates had Ge, so this case counts as unchecked. In 76 adsorptions of molecules on silicon and, less often, its oxide and nitride, mostly weak ones, the mean differences from our values corrected to CCSD(T) were 8% (0.05 eV) for r²SCAN+rVV10, 10% for rev-vdW-DF2, 12% for ωB97M-V, 15% for RPBE-D3 and 17% for HSE06-D3. In 70 random cases, two searches that were at least as thorough as this one differed by over 0.05 eV in five (by up to 1.2 eV, or about 50%), and in a sixth only one of them found a minimum with the molecule whole. So a lower structure is missed in a few per cent or more. In 25 cases, 1.3 to 2 times the area moved the energy by 0.02 eV on average (1%), and 0.19 at most. In 27 cases on nine crystalline faces, a slab half as thick again moved it by 0.01 eV on average (1%) and 0.08 at most, but on rutile TiO₂(110) the thickness moved it by up to 0.3 eV (12%).", "adsorption_energy_eV": {"r²SCAN+rVV10": -0.19, "rev-vdW-DF2": -0.18, "RPBE-D3": -0.25, "HSE06-D3": -0.34, "ωB97M-V": -0.24}, "agreement": "The 5 functionals agree on the sign. They span 0.16 eV, or 84% of r²SCAN+rVV10's value.", "in_r²SCAN+rVV10": {"geometry": {"about": "A bond here is a distance within 0.4 Å of the sum of two covalent radii, or 0.3 Å with H.", "binding": "No atom of it is within bonding distance of the surface, and it has no ordinary hydrogen bond.", "pair_that_comes_nearest_to_a_bond_ang": {"adsorbate Ge to surface Se": 4.02}, "height_of_its_lowest_Ge_over_the_outermost_Se_ang": 3.54, "its_most_changed_bonds_free_and_adsorbed_ang": {"Ge–H": [[1.519, 1.522], [1.519, 1.522], [1.519, 1.522], [1.52, 1.522]]}, "largest_move_in_the_slab_but_for_H_ang": {"Se": 0.0}, "shortest_distance_to_its_periodic_images_ang": 10.72}, "parts_of_the_energy_eV": {"straining_the_slab": 0.0, "straining_the_adsorbate": 0.0, "joining_the_two_in_those_shapes": -0.19}, "rVV10's_term_within_the_whole_eV": -0.14, "bader_charges_e": {"net_on_the_adsorbate's_atoms": 0.0}, "dipole_of_the_free_adsorbate_debye": 0.0, "shift_of_the_vacuum_level_on_adsorption_eV": -0.02, "vibrations": {"about": "Harmonic and unscaled. The slab is fixed. Modes against the surface are rough, and those under 100 cm⁻¹ aren't listed.", "free_per_cm": [2177, 2176, 2176, 2163, 942, 941, 822, 820, 820], "adsorbed_per_cm": [2164, 2161, 2160, 2147, 933, 933, 816, 816, 814, 129, 127, 119], "change_of_zero_point_energy_on_adsorption_eV": 0.02}, "structure": {"about": "In Å, from the slab's nearest atom, with z along the outward normal.", "cell_ang": [[13.2, 0.0, 0.0], [-6.6, 11.431, 0.0], [0.0, 0.0, 20.0]], "adsorbate": ["Ge -1.64 -0.95 3.54", "H -0.40 -1.66 3.01", "H -1.63 -0.97 5.06", "H -2.89 -1.67 3.03", "H -1.65 0.48 3.04"], "nearest_atoms_of_the_slab": ["Se 0.00 0.00 0.00", "Se -1.65 -2.86 0.00", "Se -3.30 0.00 0.00", "Se 1.65 -2.86 0.00", "Se -1.65 2.86 0.00", "Se -4.95 -2.86 0.00", "W 0.00 -1.91 -1.66", "W -3.30 -1.91 -1.66", "W -1.65 0.95 -1.66", "Se 3.30 0.00 0.00"]}}, "orbital_levels_from_the_vacuum_eV": {"about": "A thin slab's edges differ from a thick crystal's, and may be those of either face. An empty level within 1.2 eV of the vacuum is left out.", "r²SCAN+rVV10": {"clean_slab_over_the_whole_zone": {"highest_filled": -5.35, "lowest_empty": -3.65}, "free_adsorbate": {"highest_filled": -8.66}, "clean_slab_on_the_mesh": {"highest_filled": -5.4, "lowest_empty": -3.58}, "with_the_adsorbate_on_the_mesh": {"highest_filled": -5.38, "lowest_empty": -3.55, "shares_of_those_on_the_adsorbate": [0.0, 0.0]}}, "HSE06": {"clean_slab_over_the_whole_zone": {"highest_filled": -5.48, "lowest_empty": -3.44}, "free_adsorbate": {"highest_filled": -9.25}, "clean_slab_on_the_mesh": {"highest_filled": -5.54, "lowest_empty": -3.36}, "with_the_adsorbate_on_the_mesh": {"highest_filled": -5.52, "lowest_empty": -3.34, "shares_of_those_on_the_adsorbate": [0.0, 0.0]}}}, "runs_below": "They are those on the slab with its adsorbate, and any that ran out of memory. The references' had like inputs, and are left out with their warnings. The first steps were stopped after six on purpose, which the DFT code can call a failure.", "run_times": ["search for poses with the learned potential PET-MAD-S 1.6.0 and D3 (53 atoms): 367 s on 16 vCPUs (AMD EPYC).", "r²SCAN+rVV10 first steps from several poses in the DFT code, 3 runs (53 atoms): 367 to 505 s each on 8 vCPUs (AMD EPYC).", "r²SCAN+rVV10 relaxation, 3 runs (53 atoms): 62 to 208 s each on 8 vCPUs (AMD EPYC, Intel Xeon).", "r²SCAN+rVV10 forces at displaced structures, for vibrations, in the DFT code (53 atoms): 1,119 s on 8 vCPUs (AMD EPYC).", "r²SCAN+rVV10 single point, 2 runs (53 atoms): 628 to 1,286 s each on 8 vCPUs (AMD EPYC, Intel Xeon).", "rev-vdW-DF2 and RPBE single points (53 atoms): 116 s on 8 vCPUs (Intel Xeon).", "HSE06 single point (53 atoms): 3,603 s on 8 vCPUs (Intel Xeon).", "run in the DFT code that needed more memory: 2,135 s on 8 vCPUs (Intel Xeon).", "ωB97M-V single point (53 atoms): 4,004 s on 16 vCPUs (Intel Xeon)."]}